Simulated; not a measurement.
{"formula": "RuRh3Zn2", "space_group": "P4/mmm", "property": "optical response and colour of a metal", "method": {"name": "r²SCAN", "program": "dft", "known_error": "In our tests on 21 metals, its reflectance near 633 nm missed the measured one by 4 percentage points in the median, but by 19 to 28 in copper, TiN and AuAl₂, and in an earlier test by 38 in VN."}, "notes": ["The spectrum is that of independent particles, without local fields or spin–orbit coupling. The free electrons' damping isn't calculated, but taken as 0.1 eV. The transitions between bands are smeared by 0.1 eV, and their lifetimes, which would smooth peaks and dips, are left out.", "A reflectance is a flat surface's at normal incidence, and the colour is that of its mirror reflection in daylight. They and ε are means over polarisations. The film is free-standing and has that mean ε, and the sunlight is AM1.5G. The sphere is far smaller than the wavelength, and a value for a range is a mean over photon energy.", "The lowest plasmon is taken as the first energy at which ε₁ rises through zero with an ε₂ under 2, or under 5 if that zero is sharp. The strongest peak of energy loss can lie far higher. Over 8 eV ε₁ often grazes zero, so the plasmon can be many eV wide, and another zero could have counted. Its energy hasn't been tested against measurement."], "structure": {"cell": {"a": 2.775, "c": 10.466}, "sites": [["Ru", "1a", 0, 0, 0], ["Rh", "1d", 0.5, 0.5, 0.5], ["Rh", "2h", 0.5, 0.5, 0.1713], ["Zn", "2g", 0, 0, 0.339]], "relaxed_in": "r²SCAN", "starting_structure": "a calculated one from the Alexandria database"}, "values": {"unscreened_plasma_energy_of_free_electrons_eV": 5.52, "least_unscreened_plasma_energy_over_polarisations_eV": 3.94, "polarisation_of_plasmon_and_onset": "across c", "lowest_plasmon_eV": 22.72, "interband_onset_eV": null, "reflectance_percent": {"450 nm": 68, "550 nm": 69, "633 nm": 70, "650 nm": 70}, "permittivity_at_633_nm": {"ε1": -14, "ε2": 31}, "interband_ε2": {"0.5 eV": 126, "0.75 eV": 76, "1 eV": 63, "1.25 eV": 59, "1.5 eV": 47, "2 eV": 30, "3 eV": 15, "5 eV": 5.6}, "plasmonic_quality_−ε1/ε2_at_633_nm": 0.45, "colour_CIELAB": {"L*": 87, "a*": 0, "b*": 1, "C*": 1}, "sunlight_absorbed_by_an_opaque_piece_percent": 27, "daylight_through_a_10_nm_film_percent": 13, "width_of_hyperbolic_range_eV": 0.0, "absorption_of_a_small_sphere_in_water_um2_per_um3": {"400 to 700 nm": 10, "700 to 1350 nm": 2.6}, "mean_interband_ε2_from_800_to_2500_nm": 69}, "ground_state": {"method": "r²SCAN", "program": "dft", "energy_above_hull_meV_per_atom": 64, "magnetic_order": "none"}, "notes_on_the_results": {"notes": ["The free electrons' plasma energy is 5.52 eV (6.2 across c and 3.9 along c). The plasmon is given for light polarised across c, where the crystal conducts best. That polarisation's ε₁ first rises through zero at 8.60 eV, but with an ε₂ of 3.2 that is too damped to count as a plasmon. With such a loss a zero counts only if its width is under a fifth of its energy, and this one's width is 3.98 eV. The lowest zero that is sharp, or has little loss, is the plasmon at 22.72 eV.", "For light polarised across c, the ε₂ of the transitions between bands is already over 1 at 0.3 eV, the lowest energy that is looked at, so no onset is given. A clear window, in which it stays under 1 just above the plasmon, is looked for only where the plasmon lies under 5 eV.", "At 633 nm, depending on the polarisation, it reflects 71% across c and 67% along c, a contrast of 5 points by the unrounded values.", "The absorption of a small sphere of it in water has no strong, clear peak between 0.5 and 5 eV, but rises to 94 μm² per μm³ by 5 eV. The sphere's plasmon needs ε₁ near −3.5 and a small ε₂.", "From 0.34 eV to 0.49 eV, ε₁ is negative for one polarisation and positive for another. But to count as hyperbolic it has to be larger in size than ε₂ in both, and no such range is 0.05 eV wide. Within that stretch it comes nearest at 0.40 eV, where ε is −157 + 178i across c and 17 + 187i along c."]}, "run_times": {"this_property": ["r²SCAN single point with independent-particle optics (6 atoms, 726 k-points, 363-point k-mesh for the optics, 93 bands, k·p interpolation between the k-points): 56 s on 4 vCPUs (AMD EPYC)."]}}